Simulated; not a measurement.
{"title": "Hf dissolved in CoSi₂", "series": ["Guests in CoSi₂, on the Co site", "Guests in CoSi₂, on the Si site", "Hf in silicides, on a metal's site", "Hf in silicides, on a non-metal's site"], "method": "Plane-wave PAW DFT in our DFT code, in a neutral periodic cell of the ideal crystal, of fixed size, at 0 K, with no zero-point energy or spin–orbit coupling. The learned potential PET-OMat-S 1.0 proposed starting structures, and gives none of the values. r²SCAN relaxed them with quicker settings: a 2×2×2 k-mesh, a smearing of 0.2 eV, coarser grids, larger cores for a host's late metals, and plane waves that fade out around 390 eV. r²SCAN's energies are single points at those structures, on a 5×5×5 mesh (interpolated from a coarser one) with that cutoff at 510 eV and a search for lower electronic and magnetic states, and are extrapolated from a smearing of 0.1 eV to none. PBEsol, RPBE and optB86b-vdW gave single points on the coarse mesh, with spin only where r²SCAN has moments and with those structures stretched to each one's own lattice, and take r²SCAN's correction for the mesh.", "definitions": "A solution energy is that of putting one guest atom in the crystal, and is positive where that costs energy. The guest comes from hexagonal close-packed Hf. A removed host atom goes to a reservoir at either of two limits. Each is where the host meets that pure element (hexagonal close-packed Co; diamond-cubic Si) or, if that comes first, where the other element's vacancies cost nothing. Each method has its own limits, which are named as in r²SCAN. These are outer bounds, which ignore antisites, the host's other compounds and any that the guest would form. A relaxation volume is by how much the defect would swell a free crystal, from the cell's pressure. The strain energy is roughly what that swelling would take off the solution energy, and hasn't been taken off. A route's highest saddle includes the making of any vacancy, and so is its activation energy in equilibrium, along its easiest direction. Routes and sites that aren't listed aren't compared, and may be lower.", "known_errors": "These solution energies haven't been checked against measurements. In compounds, activation energies were on average 51% off the measured ones, and 9 of 10 were too high. That misses our mark for the values. In tests, a final mesh 1.6 times as dense moved 9 solution energies by 0.03 eV on average (0.9% of their size, and 0.06 eV at most). Cells of twice the size moved 15 solution energies by 0.05 eV on average (1.4% of their size, and 0.19 eV at most). VASP in our DFT code's place moved 9 solution energies by 0.01 eV on average (0.3% of their size, and 0.03 eV at most).", "doubts": ["Some of these results are doubtful; see the notes after them."], "host": {"name": "CoSi₂", "structure": "fluorite", "space_group": "Fm-3m (225)", "r²SCAN lattice constants, Å": [5.316, 5.316, 5.316], "r²SCAN bulk modulus, GPa": 197, "supercell": "192 sites, at least 15.04 Å from their images", "formation energy, eV per atom": {"r²SCAN": -0.41, "PBEsol": -0.58, "RPBE": -0.41, "optB86b-vdW": -0.45}, "r²SCAN mean Bader charges, e": {"Co": -1.16, "Si": 0.58}, "r²SCAN chemical potentials, in eV from the pure elements'": {"Co-rich": {"Co": 0.0, "Si": -0.62}, "Si-rich": {"Co": -1.23, "Si": 0.0}}}, "sites": {"on the Co site": {"solution energy, eV": {"against pure Co": {"r²SCAN": 3.01, "PBEsol": 3.2, "RPBE": 2.88, "optB86b-vdW": 3.01}, "Co-rich": {"r²SCAN": 3.01, "PBEsol": 3.2, "RPBE": 2.88, "optB86b-vdW": 3.01}, "Si-rich": {"r²SCAN": 1.78, "PBEsol": 1.46, "RPBE": 1.64, "optB86b-vdW": 1.66}}, "agreement": "r²SCAN, PBEsol, RPBE and optB86b-vdW put its value against pure Co from 2.88 to 3.20 eV, a spread of 11% of r²SCAN's value.", "in r²SCAN": {"guest's nearest atoms' distances, Å": {"Si": [2.46, 2.46, 2.46, 2.46, 2.84, 2.84, 2.85, 2.85], "Co": [3.09, 3.09, 3.09, 3.09]}, "guest's Bader charge, e": 1.23, "guest's Bader volume, Å³": 13.4, "guest's moment, μB": 0.0, "relaxation volume, Å³": 15.6, "those distances in the perfect crystal, Å": {"Si": [2.3, 2.3, 2.3, 2.3, 2.3, 2.3, 2.3, 2.3]}, "guest's distance from the site, Å": 0.96, "largest move of a host atom, Å": 0.55, "strain energy of the fixed cell, eV": 0.06, "atoms around the guest (x y z from it, Å)": "Si -1.70 -0.50 1.70; Si 1.70 -0.50 -1.70; Si 1.70 -0.50 1.70; Si -1.70 -0.50 -1.70; Si 1.34 2.13 -1.33; Si -1.34 2.13 1.34; Si -1.34 2.13 -1.34; Si 1.34 2.13 1.34; Co 2.64 -1.61 0.00; Co 0.00 -1.61 2.64; Co 0.00 -1.61 -2.64; Co -2.64 -1.61 0.00"}}, "on the Si site": {"solution energy, eV": {"against pure Si": {"r²SCAN": 0.71, "PBEsol": 0.8, "RPBE": 0.56, "optB86b-vdW": 0.51}, "Co-rich": {"r²SCAN": 0.1, "PBEsol": -0.07, "RPBE": -0.06, "optB86b-vdW": -0.16}, "Si-rich": {"r²SCAN": 0.71, "PBEsol": 0.8, "RPBE": 0.56, "optB86b-vdW": 0.51}}, "agreement": "r²SCAN, PBEsol, RPBE and optB86b-vdW put its value against pure Si from 0.51 to 0.80 eV, a spread of 41% of r²SCAN's value.", "in r²SCAN": {"guest's nearest atoms' distances, Å": {"Co": [2.41, 2.41, 2.41, 2.41], "Si": [2.74, 2.74, 2.74, 2.74, 2.74, 2.74]}, "guest's Bader charge, e": 1.57, "guest's Bader volume, Å³": 12.5, "guest's moment, μB": 0.0, "relaxation volume, Å³": 11.5, "those distances in the perfect crystal, Å": {"Co": [2.3, 2.3, 2.3, 2.3], "Si": [2.66, 2.66, 2.66, 2.66, 2.66, 2.66]}, "guest's distance from the site, Å": 0.0, "largest move of a host atom, Å": 0.11, "strain energy of the fixed cell, eV": 0.03, "atoms around the guest (x y z from it, Å)": "Co -1.39 1.39 1.39; Co 1.39 1.39 -1.39; Co 1.39 -1.39 1.39; Co -1.39 -1.39 -1.39; Si 0.00 0.00 2.74; Si 0.00 2.74 0.00; Si 2.74 0.00 0.00; Si -2.74 0.00 0.00; Si 0.00 0.00 -2.74; Si 0.00 -2.74 0.00"}}}, "compared": {"Co-rich": {"lowest of these sites": {"r²SCAN": "Si site", "PBEsol": "Si site", "RPBE": "Si site", "optB86b-vdW": "Si site"}, "each route's highest saddle over the guest on its lowest site, eV": {"by Co vacancies": {"r²SCAN": 6.63, "PBEsol": 7.23, "RPBE": 6.52, "optB86b-vdW": 6.86}}}, "Si-rich": {"lowest of these sites": {"r²SCAN": "Si site", "PBEsol": "Si site", "RPBE": "Si site", "optB86b-vdW": "Si site"}, "each route's highest saddle over the guest on its lowest site, eV": {"by Co vacancies": {"r²SCAN": 3.56, "PBEsol": 2.89, "RPBE": 3.43, "optB86b-vdW": 3.51}}}}, "notes_on_the_results": {"doubts": ["The route by Co vacancies has doubts, which its own record lists."]}, "run_times": ["r²SCAN relaxation of the perfect supercell, in our DFT code (192 atoms): 121 s on 16 vCPUs (AMD EPYC).", "r²SCAN single points at the full cutoff, on the fine mesh with a search for lower electronic states, and on the coarse mesh, in our DFT code, 3 runs (192 atoms): 898 to 2,077 s each on 32 vCPUs (AMD EPYC).", "single points in PBEsol, RPBE, optB86b-vdW, in our DFT code, 3 runs (192 atoms): 211 to 570 s each on 8 vCPUs (AMD EPYC, Intel Xeon).", "relaxations of a reference crystal or molecule in each functional, in our DFT code, 8 runs (2 to 8 atoms): 6 to 29 s each on 8 vCPUs (AMD EPYC).", "a search for single sites' forms with the learned potential PET-OMat-S 1.0, which only proposes structures, 2 runs (192 atoms): 60 to 146 s each on 4 vCPUs (AMD EPYC).", "r²SCAN relaxations of one site, in our DFT code, 2 runs (192 atoms): 107 to 242 s each on 8 vCPUs (AMD EPYC, Intel Xeon)."]}